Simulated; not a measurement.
{"formula": "YCu3Ga2", "space_group": "P6_3/mmc", "property": "relaxed structure and formation energy", "method": {"name": "r²SCAN", "program": "dft", "known_error": "On alloys and other crystals with few anions or none in our tests, it missed measured formation enthalpies by 0.05 eV per atom and volumes by 1.5% on average. Its competing phases and elements may have used any of our builds. Put on one zero, their energies agreed within 0.13 meV per atom in nine of ten, but about one magnetic run in fifty ended in another state."}, "notes": ["A learned potential took the relaxation's first steps, and DFT finished it. No distortion of lower symmetry was looked for, except any that an order of spins or orbitals brings, so the crystal may be unstable against one.", "The hull is built from a list of measured and predicted phases of these elements, in the same method. Most of those were relaxed by a learned potential and then loosely by DFT, which in a few left the potential's cell as it was.", "In our tests the cohesive energies of 22 transition metals missed by 0.4 eV per atom on average, and a compound carries its elements' errors in proportion.", "The states at the Fermi level are averaged over about 0.1 eV.", "A label such as Cu1 counts that element's sites, in the structure's order.", "The formation energy is relative to hcp Y (ferromagnetic in r²SCAN, unlike the real metal; the moments lower that metal by about 40 meV per Y atom), fcc Cu and α-Ga."], "values": {"formation_energy_eV_per_atom": -0.366, "energy_above_hull_meV_per_atom": 51, "cohesive_energy_eV_per_atom": 3.95, "band_gap_eV": 0.0, "states_at_fermi_level_per_eV_per_atom": 0.39, "unenhanced_sommerfeld_coefficient_mJ_per_K2_per_mol_of_atoms": 0.93, "density_g_per_cm3": 7.24, "volume_Å3_per_atom": 16.02, "magnetic_order": "none", "dimensions_of_bonding": 3, "is_polar": false, "nearest_neighbours_Å": {"Cu–Ga": 2.39, "Cu–Cu": 2.61, "Y–Ga": 3.03}, "neighbours": {"Y": "6 Ga at 3.03 Å and 8 Cu (6 at 3.24 and 2 at 3.29 Å)", "Cu1": "6 Cu at 2.61 Å, 6 Ga at 2.76 Å and 2 Y at 3.29 Å", "Cu2": "4 Ga (3 at 2.39 and 1 at 2.50 Å), 3 Cu at 2.61 Å and 3 Y at 3.24 Å [3 more Cu at 3.22 Å]", "Ga": "7 Cu (3 at 2.39, 1 at 2.50 and 3 at 2.76 Å) and 3 Y at 3.03 Å"}, "shortest_distances_of_other_pairs_Å": {"Ga–Ga": 3.68}, "lowest_mixture_of_other_formulas": [{"formula": "Y2Cu7Ga3", "space_group": "P2/m", "share_of_atoms": 0.5, "formation_energy_eV_per_atom": -0.37, "structure_is_by_analogy": true}, {"formula": "Y2Cu3Ga5", "space_group": "Ibam", "share_of_atoms": 0.417, "formation_energy_eV_per_atom": -0.536, "structure_is_from": "Alexandria"}, {"formula": "Cu", "share_of_atoms": 0.083}], "energy_above_that_mixture_meV_per_atom": 43}, "structure": {"cell": {"a": 4.106, "c": 13.169}, "sites": [["Y", "2b", 0, 0, 0.25], ["Cu", "2a", 0, 0, 0], ["Cu", "4f", "1/3", "2/3", 0.0827], ["Ga", "4f", "1/3", "2/3", 0.6069]], "relaxed_in": "r²SCAN", "before_relaxation": {"source": "a calculated one from the Alexandria database", "space_group": "P6_3/mmc", "cell": {"a": 4.161, "c": 13.163}, "sites": [["Y", "2b", 0, 0, 0.25], ["Cu", "2a", 0, 0, 0], ["Cu", "4f", "1/3", "2/3", 0.083], ["Ga", "4f", "1/3", "2/3", 0.6096]]}}, "notes_on_the_results": {"notes": ["The crystal lies 51 meV per atom above another structure of this formula, one built by analogy with a form of ErCu₃Ga₂, in space group Cmmm. That structure has a formation energy of −0.417 eV per atom and 15.4 Å³ per atom, and is listed with 6 atoms in its primitive cell. On its own mesh of k-points, that structure's gap is zero in r²SCAN.", "No lower state came from starting with parallel or opposed spins."]}, "run_times": {"relaxation_and_ground_state": ["The learned potential PET-MAD, first guess at the structure, which DFT may not use (12 atoms): 19 s on 4 vCPUs (AMD EPYC).", "r²SCAN single point, 9 runs (12 atoms): from 15 s (243 k-points, light settings) to 45 s (243 k-points, spin-polarised, light settings) on 4 vCPUs (Intel Xeon), summing to 4.0 min.", "r²SCAN single point, 3 runs (24 atoms, spin-polarised, light settings): from 9 s (162 k-points) to 40 s (150 k-points) on 16 vCPUs, summing to 80 s.", "r²SCAN relaxation, 2 runs (12 atoms): 17 s (243 k-points, 6 steps) and 17 s (576 k-points, 4 steps) on 16 vCPUs (Intel Xeon).", "r²SCAN single point with band energies (12 atoms, 300 k-points, bands at 108 k-points): 10 s on 16 vCPUs (Intel Xeon).", "Together these used 50 vCPU-minutes."]}}